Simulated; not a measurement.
{"material": "AlN with Mg on 16.7% of the cation sites and Ta on 8.33% of the cation sites, as a (0001) film at -3% biaxial strain", "series": ["AlN with 8 Mg on cation sites and 4 Ta on cation sites, in a cell of 48 formula units, as a film: the strain changes", "AlN with 2n Mg on cation sites and n Ta on cation sites, in a cell of 48 formula units, as a film at -3% strain: the number n changes"], "method": "Plane-wave PAW DFT in our DFT code, with static nuclei, in a neutral periodic cell of 48 formula units, Al36Mg8Ta4N48. Structures were searched with the learned potential PET-MAD, which also proposed the steps, and relaxed on r²SCAN+rVV10's forces at the k-point (¼, ¼, ¼). Values in r²SCAN, PBEsol and LDA are each relaxed again in that functional, on its own lattice, and HSE06's are single points on the r²SCAN+rVV10 structures. Energies, gaps and charges are taken on four k-points that include Γ, after a search for lower electronic states, which also tries spin in the main method, and in the others if the gap is narrow. A gap is between the last filled and the first empty level there, a defect's included. The smooth cutoff is centred at 570 eV, or 510 eV in HSE06. The film is a bulk cell with no surfaces, whose plane is held at this strain from the same composition's stress-free wurtzite phase (positive is tensile). Its height is free. The cations are in one fixed quasi-random arrangement. Coordinations are Hoppe's effective ones, with their weighted bond lengths. The dopants' and vacancies' sites aren't searched again in the reversed state, so it can differ in energy. Uniform reversal is a climbing elastic band on which the columns of atoms along c are held in step. The atoms are otherwise free. A barrier is its top over the starting state. That top wasn't tested for a second unstable direction, so a lower way may lie beside it. The polarisation is half the charge that a reversal moves along c, by Berry phases. Those phases, and the images' and the reversed state's energies, are at (¼, ¼, ¼). The steepest slope is the field along c at which the band's own path would run downhill throughout. Nothing is relaxed in a field, so it only estimates the intrinsic coercive field. Real films switch by nuclei and moving walls, at lower fields. The free path holds no atoms, and its barrier depends on the cell's size. It was searched with PET-MAD, on which its way between the saddles rests. The other methods have only the saddle that is highest in the main one.", "known_errors": ["The checks against measurements give mean differences, for r²SCAN+rVV10 unless another method is named. Our marks were set beforehand. A value's is in brackets, and changes between compositions or stresses have to be within 50% of their size, with 80% going the right way.", "The polarisation, against the remanent one of AlScN, AlBN, AlYN, AlGdN, GaScN and ZnMgO films: 7% off on 15 values (mark 10%); the changes are 37% off; 6 of 6 go the right way. This met our marks.", "The steepest slope of a uniform reversal's energy against its polarisation, in stress-free cells, against alloy films' coercive fields: 4.0 times as large on 9 values (mark 50%). This missed our marks. In clamped AlScN it's 6 times. Films switch by nuclei and moving walls.", "That slope's relative changes, against those of coercive fields: the changes are 39% off; 12 of 14 go the right way. This met our marks.", "Barriers have no measured values. Other dopants weren't checked, nor the effects of vacancies.", "VASP's r²SCAN+rVV10 differs by 1% on 6 barriers (of 228 meV per formula unit on average).", "In undoped crystals, on 24 barriers (of 409 meV per formula unit on average), the differences from the RPA are 3% for r²SCAN+rVV10, 4% for r²SCAN, 8% for PBEsol, 4% for LDA and 2% for HSE06.", "The free path is searched twice, the second time harder, and the lower sound one is kept. ", "Our DFT code warns that the Berry phases' mesh is coarse, but 2×2×4 k-points changed 7 polarisations by 0.2% at most.", "Another quasi-random arrangement of the dopants changed 12 uniform barriers by 4% on average, and 19 meV per formula unit at most."], "starting_state": {"r²SCAN+rVV10": {"a_A": 3.084, "c_A": 5.133, "c_over_a": 1.664, "mean_u": 0.3746, "least_and_most_buckling_of_a_column_A": [0.48, 0.75], "volume_per_cation_site_A3": 21.15, "by_element": {"Al": {"coordination": 3.9, "bond_A": 1.869, "bader_charge_e": 2.5}, "Mg": {"coordination": 3.9, "bond_A": 2.012, "bader_charge_e": 1.69}, "Ta": {"coordination": 4.0, "bond_A": 1.927, "bader_charge_e": 2.49}, "N": {"coordination": 3.9, "bond_A": 1.892, "bader_charge_e": -2.36}}, "mean_stress_in_the_plane_GPa": -13.0}, "gap_eV": {"r²SCAN+rVV10": 2.0, "HSE06": 2.83}}, "uniform_reversal": {"by the layered hexagonal structure": {"motion": "Each buckled layer flattens, and buckles the other way.", "barrier_meV_per_formula_unit": {"r²SCAN+rVV10": 564.7, "r²SCAN": 566.1, "PBEsol": 526.1, "LDA": 536.3, "HSE06": 561.4}, "polarisation_uC_per_cm2": {"r²SCAN+rVV10": 142.6, "r²SCAN": 142.2, "PBEsol": 141.9, "LDA": 144.2}, "steepest_slope_as_a_field_there_and_back_MV_per_cm": {"r²SCAN+rVV10": [44.3, 42.7], "r²SCAN": [44.4, 42.5], "PBEsol": [41.4, 40.1], "LDA": [43.1, 41.6]}, "reversed_state's_energy_meV_per_formula_unit": {"r²SCAN+rVV10": 6.3, "r²SCAN": 6.3, "PBEsol": 6.1, "LDA": 6.0}, "r²SCAN+rVV10": {"anions'_mean_travel_against_the_cations_A": 1.288, "effective_charge_of_an_anion_over_that_travel_e": -2.92, "images": {"charge_switched_uC_per_cm2": [0.0, 6.2, 18.3, 39.3, 69.1, 104.1, 141.0, 179.3, 215.0, 245.6, 266.9, 278.8, 285.2], "energy_meV_per_formula_unit": [0.0, 21.9, 90.2, 211.4, 373.7, 512.5, 564.2, 509.8, 371.4, 212.1, 94.1, 28.1, 6.3], "largest_force_left_eV_per_A": 0.06}}, "top": {"r²SCAN+rVV10": {"a_A": 3.084, "c_A": 4.639, "c_over_a": 1.504, "mean_u": 0.4992, "least_and_most_buckling_of_a_column_A": [0.0, 0.01], "volume_per_cation_site_A3": 19.11, "by_element": {"Al": {"coordination": 3.3, "bond_A": 1.773, "bader_charge_e": 2.52}, "Mg": {"coordination": 3.5, "bond_A": 1.904, "bader_charge_e": 1.69}, "Ta": {"coordination": 3.7, "bond_A": 1.896, "bader_charge_e": 2.51}, "N": {"coordination": 3.3, "bond_A": 1.801, "bader_charge_e": -2.38}}, "mean_stress_in_the_plane_GPa": -51.4}, "gap_eV": {"r²SCAN+rVV10": 0.87, "HSE06": 1.59}}}}, "lowest_free_path_found": {"search": "PET-MAD relaxed 10 paths, towards 1 reversed state. The one that was kept, by its r²SCAN+rVV10 top, began as the route by the layered hexagonal structure, taken by single columns. It has 20 high summits in PET-MAD, of which r²SCAN+rVV10 refined 2.", "barrier_meV_per_formula_unit": {"r²SCAN+rVV10": 93.6, "r²SCAN": 89.0, "PBEsol": 89.9, "LDA": 94.5, "HSE06": 88.4}, "r²SCAN+rVV10": {"barrier_eV_per_cell": 4.49, "barrier_over_the_lowest_uniform_one": 0.17, "columns_at_the_top": {"under a fifth of the way": 17, "on their way": 1, "over four fifths of the way": 6}}, "top": {"r²SCAN+rVV10": {"a_A": 3.084, "c_A": 5.238, "c_over_a": 1.698, "mean_u": 0.4333, "least_and_most_buckling_of_a_column_A": [-0.69, 0.79], "volume_per_cation_site_A3": 21.58, "by_element": {"Al": {"coordination": 3.9, "bond_A": 1.861, "bader_charge_e": 2.5}, "Mg": {"coordination": 3.9, "bond_A": 2.006, "bader_charge_e": 1.69}, "Ta": {"coordination": 4.0, "bond_A": 1.918, "bader_charge_e": 2.5}, "N": {"coordination": 3.8, "bond_A": 1.884, "bader_charge_e": -2.37}}, "mean_stress_in_the_plane_GPa": -14.3}, "gap_eV": {"r²SCAN+rVV10": 2.13, "HSE06": 2.97}}}, "changes": {"from": "AlN with Mg on 16.7% of the cation sites and Ta on 8.33% of the cation sites, as a (0001) film at 0% biaxial strain", "the barrier to uniform reversal by the layered hexagonal structure, in meV per formula unit": {"r²SCAN+rVV10": 247.7, "r²SCAN": 241.4, "PBEsol": 243.5, "LDA": 254.4, "HSE06": 243.4, "methods_agree_on_the_sign": "yes"}, "the barrier on the lowest free path found, in meV per formula unit": {"r²SCAN+rVV10": 11.7, "r²SCAN": 10.2, "PBEsol": 10.4, "LDA": 12.3, "HSE06": 9.1, "methods_agree_on_the_sign": "yes"}, "the polarisation that reverses by the layered hexagonal structure, in μC/cm²": {"r²SCAN+rVV10": 15.3, "r²SCAN": 15.0, "PBEsol": 15.8, "LDA": 16.4, "methods_agree_on_the_sign": "yes"}}, "r²SCAN+rVV10_structure_at_the_top_by_the_layered_hexagonal_structure": {"cell_A": [[9.253, 0.0, 0.0], [0.0, 10.685, 0.0], [0.0, 0.0, 9.278]], "fractional_positions": {"Al": "0.9977 0.0110 0.9723; 0.1585 0.2553 0.9746; 0.9968 0.1658 0.2320; 0.1628 0.4111 0.2473; 0.9984 0.9978 0.4647; 0.1620 0.2450 0.4598; 0.9883 0.1688 0.7021; 0.1520 0.4157 0.6850; 0.0008 0.4932 0.9827; 0.0017 0.6665 0.1894; 0.1651 0.9251 0.1880; 0.9934 0.5051 0.4525; 0.1565 0.7571 0.4699; 0.9954 0.6609 0.7475; 0.1604 0.9217 0.7505; 0.3311 0.1675 0.2119; 0.5049 0.4075 0.2256; 0.5060 0.2436 0.4596; 0.3333 0.4890 0.9641; 0.5040 0.7438 0.9573; 0.5004 0.9270 0.1973; 0.5043 0.7569 0.4838; 0.5075 0.9204 0.7404; 0.8351 0.2550 0.9898; 0.6662 0.1610 0.1895; 0.6700 0.0007 0.4724; 0.8246 0.2497 0.4481; 0.6752 0.1640 0.7531; 0.8387 0.4133 0.7174; 0.6693 0.4999 0.9447; 0.8334 0.7513 0.9527; 0.8370 0.9219 0.2034; 0.6711 0.4972 0.4937; 0.8415 0.7554 0.4906; 0.6768 0.6684 0.7153; 0.8380 0.9229 0.7360", "Mg": "0.1658 0.7507 0.9681; 0.3358 0.0045 0.9766; 0.4981 0.2541 0.9771; 0.3346 0.9983 0.4552; 0.5051 0.4102 0.7132; 0.3377 0.4910 0.4728; 0.6704 0.9960 0.9683; 0.8345 0.4170 0.2199", "Ta": "0.3296 0.1637 0.7202; 0.3284 0.6617 0.2238; 0.3284 0.6650 0.7154; 0.6732 0.6711 0.2292", "N": "0.0010 0.0025 0.2152; 0.1652 0.2472 0.2269; 0.9935 0.1653 0.4620; 0.1537 0.4129 0.4635; 0.0007 0.0058 0.7206; 0.1510 0.2541 0.7070; 0.9973 0.1739 0.9711; 0.1662 0.4178 0.9677; 0.0114 0.5062 0.2177; 0.1615 0.7569 0.2138; 0.9994 0.6677 0.4680; 0.1583 0.9156 0.4700; 0.9978 0.5023 0.7165; 0.1549 0.7532 0.7231; 0.9910 0.6591 0.9681; 0.1573 0.9232 0.9675; 0.3325 0.0031 0.2121; 0.4990 0.2423 0.2208; 0.3320 0.1761 0.4854; 0.5154 0.4104 0.4567; 0.3340 0.9863 0.7186; 0.5091 0.2371 0.7150; 0.3195 0.1765 0.9458; 0.5049 0.4285 0.9814; 0.3328 0.4873 0.2224; 0.4945 0.7603 0.2210; 0.3318 0.6748 0.4715; 0.5110 0.9144 0.4717; 0.3214 0.4929 0.7146; 0.5107 0.7496 0.7197; 0.3406 0.6570 0.9669; 0.4992 0.9035 0.9655; 0.6690 0.9962 0.2168; 0.8300 0.2427 0.2205; 0.6678 0.1627 0.4691; 0.8344 0.4167 0.4698; 0.6718 0.9996 0.7232; 0.8291 0.2519 0.7157; 0.6749 0.1704 0.9731; 0.8328 0.4191 0.9666; 0.6593 0.5040 0.2198; 0.8478 0.7558 0.2201; 0.6704 0.6680 0.4644; 0.8338 0.9163 0.4686; 0.6766 0.5068 0.7179; 0.8370 0.7542 0.7234; 0.6706 0.6665 0.9797; 0.8469 0.9114 0.9698"}}, "run_times": ["one route's r²SCAN+rVV10 relaxations and elastic bands in our DFT code, with starts and steps from PET-MAD (96 atoms): 1,615 s on 8 vCPUs (Intel Xeon).", "a search for paths with PET-MAD, and its r²SCAN+rVV10 saddles in our DFT code, 2 runs (96 atoms): 2,050 to 5,589 s each on 16 vCPUs (AMD EPYC, Intel Xeon).", "r²SCAN+rVV10 single points in our DFT code, with a search for lower electronic states and Bader charges (96 atoms): 987 s on 8 vCPUs (Intel Xeon).", "the phases, bands and saddle relaxed again in r²SCAN, in our DFT code, with steps from PET-MAD (96 atoms): 934 s on 8 vCPUs (Intel Xeon).", "r²SCAN single points in our DFT code, with a search for lower electronic states (96 atoms): 208 s on 8 vCPUs (AMD EPYC).", "the phases, bands and saddle relaxed again in PBEsol, in our DFT code, with steps from PET-MAD (96 atoms): 698 s on 8 vCPUs (AMD EPYC).", "PBEsol single points in our DFT code, with a search for lower electronic states (96 atoms): 393 s on 8 vCPUs (AMD EPYC).", "the phases, bands and saddle relaxed again in LDA, in our DFT code, with steps from PET-MAD (96 atoms): 672 s on 8 vCPUs (AMD EPYC).", "LDA single points in our DFT code, with a search for lower electronic states (96 atoms): 208 s on 8 vCPUs (AMD EPYC).", "HSE06 single points in our DFT code, with a search for lower electronic states (96 atoms): 54 s on one H100.", "r²SCAN+rVV10 single points in our DFT code, with a search for lower electronic states and Berry phases (96 atoms): 400 s on 8 vCPUs (AMD EPYC).", "r²SCAN single points in our DFT code, with a search for lower electronic states and Berry phases (96 atoms): 435 s on 8 vCPUs (Intel Xeon).", "PBEsol single points in our DFT code, with a search for lower electronic states and Berry phases (96 atoms): 207 s on 8 vCPUs (AMD EPYC).", "LDA single points in our DFT code, with a search for lower electronic states and Berry phases (96 atoms): 89 s on 8 vCPUs (AMD EPYC 9755)."]}